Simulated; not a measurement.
{"property": "adsorption energy", "adsorbate": "GaF3", "adsorbate_name": "gallium trifluoride", "adsorbate_formula": "F3Ga", "surface": "α-cristobalite SiO₂(101) with 4.9 single silanols per nm²", "series": ["Adsorption of compounds of Ga on α-cristobalite SiO₂(101) with 4.9 single silanols per nm², changing the ligands", "Adsorption of the compounds MF3 on α-cristobalite SiO₂(101) with 4.9 single silanols per nm², changing the central atom M", "Adsorption of GaF3 on the metals, nitrides and oxides that meet in selective deposition, changing the surface"], "definition": "The energy of the slab with one adsorbate, less those of the relaxed clean slab and the free adsorbate, so that a negative one means binding. It has no zero-point, thermal or spin–orbit term.", "method": "Plane-wave PAW DFT, with a dipole correction and Gaussian smearing of 0.01 eV, extrapolated to none. r²SCAN+rVV10 relaxed the slabs at a cutoff of 570 eV with the Γ point. rev-vdW-DF2, RPBE-D3, HSE06-D3 and ωB97M-V are self-consistent single points on those structures, at 510 eV (570 for ωB97M-V). D3 is the dftd3 library's, with zero damping for RPBE and Becke–Johnson damping for HSE06. The free adsorbate is in a box, at Γ. The DFT code's cutoffs are the middle of a smooth edge, and its single points have its search for lower electronic states. The slab's runs have no spin, and that with the adsorbate was tested for a magnetic state.", "slab": "The slab was cut from the bulk crystal, with two sheets of tetrahedra. Its lowest layers are held at the bulk's places, and their cut bonds are capped with H. Its top was annealed with the learned potential PET-MAD-S 1.6, and r²SCAN+rVV10 then chose among several forms. Its cell has 64 O, 32 Si and 16 H, and one adsorbate on one side, which is 0.61 per nm².", "search": "The learned potential PET-MAD with D3 and another learned potential proposed poses from 208 starts and 48 further moves. DFT took a few steps in 10 trials, and went on to relax 6. The search was for the whole molecule, and didn't look for its reactions, whose products may lie much lower. Starts were put in contact, so a barrier may lie between the gas and a structure here.", "known_errors": "Against 14 measured energies of small molecules on hydroxylated silica, r²SCAN+rVV10 failed our check. It missed them by 0.51 eV on average (95% of their mean), mostly binding too strongly, and changes between like cases by 0.30 eV (326%). The other methods' errors in the energies were 83% in rev-vdW-DF2, 78% in RPBE-D3, 101% in HSE06-D3 and 93% in ωB97M-V. All but one of those cases set a powder against the best site of a small patch of glass, which has deep hollows and strained Si. They leave out additions across a Si–O bond, by a rule made after the first results. On quartz, the one crystal, r²SCAN+rVV10's error was 5%. None of those adsorbates had F or Ga. In 76 adsorptions of molecules on silicon and, less often, its oxide and nitride, mostly weak ones, the mean differences from our values corrected to CCSD(T) were 8% (0.05 eV) for r²SCAN+rVV10, 10% for rev-vdW-DF2, 12% for ωB97M-V, 15% for RPBE-D3 and 17% for HSE06-D3. In 70 random cases, two searches that were at least as thorough as this one differed by over 0.05 eV in five (by up to 1.2 eV, or about 50%), and in a sixth only one of them found a minimum with the molecule whole. So a lower structure is missed in a few per cent or more. In 25 cases, 1.3 to 2 times the area moved the energy by 0.02 eV on average (1%), and 0.19 at most. In 27 cases on nine crystalline faces, a slab half as thick again moved it by 0.01 eV on average (1%) and 0.08 at most, but on rutile TiO₂(110) the thickness moved it by up to 0.3 eV (12%).", "adsorption_energy_eV": {"r²SCAN+rVV10": -1.73, "rev-vdW-DF2": -1.46, "RPBE-D3": -1.24, "HSE06-D3": -1.65, "ωB97M-V": -1.64}, "agreement": "The 5 functionals agree on the sign. They span 0.49 eV, or 28% of r²SCAN+rVV10's value.", "log10_of_the_desorption_rate_per_s": {"about": "Only an estimate, which takes the binding energy for the barrier. Its prefactor of 1e16 per second is assumed, and could be off by two or three powers of ten. Each 0.1 eV of error in the energy is about another, and r²SCAN+rVV10 mostly binds too strongly, so the true rate is probably higher, and may lie outside the range. A reaction may come first.", "150 °C": {"r²SCAN+rVV10": -5, "range_over_the_functionals": [-5, 1]}, "300 °C": {"r²SCAN+rVV10": 1, "range_over_the_functionals": [1, 5]}}, "in_r²SCAN+rVV10": {"geometry": {"about": "A bond here is a distance within 0.4 Å of the sum of two covalent radii, or 0.3 Å with H.", "binding": "Its Ga is bonded to 1 O of the surface. It accepts 2 hydrogen bonds.", "bonds_to_the_surface": {"adsorbate Ga (which had bonds to 3 F) to surface O (which had bonds to 1 H and 1 Si)": {"ang": [1.97], "bond_index_ICOBI": [0.41]}}, "hydrogen_bonds_ang": [{"surface O–H···F": 1.73}, {"surface O–H···F": 1.8}], "height_of_its_lowest_F_over_the_outermost_O_ang": 1.15, "its_most_changed_bonds_free_and_adsorbed_ang": {"Ga–F": [[1.716, 1.764], [1.716, 1.759], [1.716, 1.727]]}, "angles_free_and_adsorbed_deg": {"at its bonded Ga": [[119.9, 120.0, 120.0], [113.5, 116.3, 116.9]]}, "largest_move_in_the_slab_but_for_H_ang": {"O": 0.24}, "shortest_distance_to_its_periodic_images_ang": 10.16}, "parts_of_the_energy_eV": {"straining_the_slab": 0.32, "straining_the_adsorbate": 0.36, "joining_the_two_in_those_shapes": -2.41}, "rVV10's_term_within_the_whole_eV": -0.16, "bader_charges_e": {"net_on_the_adsorbate's_atoms": -0.09, "at_its_closest_bonds_before_and_after": {"adsorbate Ga (which had bonds to 3 F)": [2.07, 2.11], "surface O (which had bonds to 1 H and 1 Si)": [-1.45, -1.43]}}, "dipole_of_the_free_adsorbate_debye": 0.01, "shift_of_the_vacuum_level_on_adsorption_eV": 0.48, "vibrations": {"about": "Harmonic and unscaled. The slab is fixed but for atoms bonded to the adsorbate (unless 6.5 or more times as heavy as their partner), so some modes are partly the slab's. The zero-point change is with all of it fixed. The adsorbed list has only modes with over 12% of their kinetic energy on the adsorbate, so it may lack the Ga–O stretching against the surface, in which mostly the slab's lighter atom moves. Modes against the surface are rough, and those under 100 cm⁻¹ aren't listed.", "free_per_cm": [753, 752, 673, 195, 180, 179], "adsorbed_per_cm": [721, 718, 656, 620, 294, 246, 219, 197, 137, 125], "change_of_zero_point_energy_on_adsorption_eV": 0.03}, "other_relaxed_structures": [{"binding": "Its Ga is bonded to 1 O of the surface. It accepts 2 hydrogen bonds.", "closest_bonds": ["adsorbate Ga (which had bonds to 3 F) to surface O (which had bonds to 1 H and 1 Si), 1.96 Å"], "energy_from_the_same_zero_eV": -1.69}, {"binding": "Its Ga is bonded to 2 O of the surface. It accepts 1 hydrogen bond.", "closest_bonds": ["adsorbate Ga (which had bonds to 3 F) to surface O (which had bonds to 1 H and 1 Si), 2.08 Å", "adsorbate Ga (which had bonds to 3 F) to surface O (which had bonds to 1 H and 1 Si), 2.21 Å"], "energy_from_the_same_zero_eV": -1.48}, {"binding": "It has become F3GaHO (with OH from the slab, bonded to the surface's Si). Within the slab 1 Si–O bond opened.", "energy_from_the_same_zero_eV": -1.35}], "structure": {"about": "In Å, from the slab's nearest atom, with z along the outward normal.", "cell_ang": [[12.857, 0.0, 0.0], [-2.052, 12.692, 0.0], [0.0, 0.0, 25.0]], "adsorbate": ["Ga 2.29 1.07 1.19", "F 3.51 1.11 2.41", "F 1.56 2.61 0.74", "F 1.13 -0.25 1.29"], "nearest_atoms_of_the_slab": ["H 0.00 0.00 0.00", "H 0.08 3.39 0.10", "O 3.23 0.54 -0.46", "H 3.31 -0.44 -0.53", "O -0.35 0.45 -0.78", "O -0.61 3.92 -0.34", "O 2.11 2.18 -2.20", "Si 3.45 1.36 -1.92", "Si -0.28 4.58 -1.78", "Si -0.45 -0.26 -2.22", "O 0.44 -1.62 -2.29"]}}, "orbital_levels_from_the_vacuum_eV": {"about": "A thin slab's edges differ from a thick crystal's, and may be those of either face. An empty level within 1.2 eV of the vacuum is left out.", "r²SCAN+rVV10": {"clean_slab_over_the_whole_zone": {"highest_filled": -8.31, "lowest_empty": -1.59}, "free_adsorbate": {"highest_filled": -10.23, "lowest_empty": -3.15}, "with_the_adsorbate_on_the_mesh": {"highest_filled": -8.66, "lowest_empty": -2.32, "shares_of_those_on_the_adsorbate": [0.01, 0.41]}}, "HSE06": {"clean_slab_over_the_whole_zone": {"highest_filled": -9.17, "lowest_empty": -1.4}, "free_adsorbate": {"highest_filled": -11.46, "lowest_empty": -2.89}, "with_the_adsorbate_on_the_mesh": {"highest_filled": -9.57, "lowest_empty": -2.07, "shares_of_those_on_the_adsorbate": [0.01, 0.37]}}}, "runs_below": "They are those on the slab with its adsorbate, and any that ran out of memory. The references' had like inputs, and are left out with their warnings. The first steps were stopped after six on purpose, which the DFT code can call a failure.", "run_times": ["relaxations with a learned potential, and not DFT (116 atoms): 25 s on one shared H100.", "search for poses with the learned potential PET-MAD-S 1.6.0 and D3 (116 atoms): 1,190 s on 16 vCPUs (AMD EPYC).", "r²SCAN+rVV10 first steps from several poses in the DFT code, 3 runs (116 atoms): 164 to 363 s each on 8 vCPUs (AMD EPYC, Intel Xeon).", "r²SCAN+rVV10 relaxation, 5 runs (116 atoms): 68 to 369 s each on 8 vCPUs (AMD EPYC, Intel Xeon).", "r²SCAN+rVV10 forces at displaced structures, for vibrations, in the DFT code (116 atoms): 1,178 s on 8 vCPUs (AMD EPYC).", "r²SCAN+rVV10 single point, 4 runs (116 atoms): 117 to 164 s each on 8 vCPUs (AMD EPYC, Intel Xeon).", "rev-vdW-DF2 and RPBE single points (116 atoms): 44 s on 8 vCPUs (AMD EPYC).", "HSE06 single point (116 atoms): 17 s on one H200.", "ωB97M-V single point (116 atoms): 24 s on one H200."]}